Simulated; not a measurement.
{"formula": "Cr3RhAs4", "space_group": "P2/m", "property": "relaxed structure and formation energy", "method": {"name": "r²SCAN", "program": "dft", "known_error": "On magnetic metals in our tests, it missed measured formation enthalpies by 0.08 eV per atom and volumes by 2% on average. Its competing phases and elements may have used any of our builds. Put on one zero, their energies agreed within 0.13 meV per atom in nine of ten, but about one magnetic run in fifty ended in another state."}, "notes": ["A learned potential took the relaxation's first steps, and DFT finished it. No distortion of lower symmetry was looked for, except any that an order of spins or orbitals brings, so the crystal may be unstable against one.", "The hull is built from a list of measured and predicted phases of these elements, in the same method. Most of those were relaxed by a learned potential and then loosely by DFT, which in a few left the potential's cell as it was.", "In our tests the cohesive energies of 22 transition metals missed by 0.4 eV per atom on average, and a compound carries its elements' errors in proportion.", "The states at the Fermi level are averaged over about 0.1 eV.", "A label such as Cr1 counts that element's sites, in the structure's order.", "Our list of phases has no other structure of this formula, so none was compared.", "r²SCAN puts the magnetic metals Cr, Fe and Co too low in energy beside many of their compounds, so one that has been made can seem unstable, most of all where that element is among its competing phases. In our tests, the formation energies of CoSb, Co₂P, Zr₂Co, HfCo₂, FeGe, FeSi and Cr₃Si lay about 0.1 to 0.2 eV per atom above measured ones, but those of Pt's alloys with Cr or Fe (CrPt₃, FePt, FePt₃ and Fe₃Pt) lay about as far below.", "r²SCAN can give a metal moments that are too large, or that the real one lacks, and can choose the wrong order.", "r²SCAN's large moments on Cr made several metals' volumes over 5% too large in our tests."], "values": {"formation_energy_eV_per_atom": -0.396, "energy_above_hull_meV_per_atom": 44, "cohesive_energy_eV_per_atom": 3.82, "band_gap_eV": 0.0, "states_at_fermi_level_per_eV_per_atom": 0.4, "unenhanced_sommerfeld_coefficient_mJ_per_K2_per_mol_of_atoms": 0.93, "density_g_per_cm3": 6.98, "volume_Å3_per_atom": 16.62, "magnetic_order": "ferrimagnetic", "kind_of_order_is_decided_in_this_method": true, "net_moment_μB_per_formula_unit": 3.51, "dimensions_of_bonding": 3, "is_polar": false, "nearest_neighbours_Å": {"Rh–As": 2.53, "Cr–As": 2.54}, "neighbours": {"Cr1": "6 As (4 at 2.57 and 2 at 2.59 Å) and 2 Cr at 2.75 Å [CrAs₆ octahedron, angles 86 to 94°]", "Cr2": "6 As (2 at 2.54 and 4 at 2.55 Å) and 2 Cr at 2.75 Å [CrAs₆ octahedron, angles 85 to 95°]", "Cr3": "6 As (2 at 2.57 and 4 at 2.58 Å) and 2 Rh at 2.75 Å [CrAs₆ octahedron, angles 87 to 93°]", "Rh": "6 As (4 at 2.53 and 2 at 2.55 Å) and 2 Cr at 2.75 Å [RhAs₆ octahedron, angles 84 to 96°]", "As1": "2 Rh at 2.53 Å and 4 Cr (1 at 2.54, 2 at 2.58 and 1 at 2.59 Å)", "As2": "1 Rh at 2.55 Å and 5 Cr (2 at 2.55 and 3 at 2.57 Å)"}, "shortest_distances_of_other_pairs_Å": {"Rh–Rh": 3.75}, "lowest_mixture_of_other_formulas": [{"formula": "CrAs", "space_group": "P6_3/mmc", "share_of_atoms": 0.625, "formation_energy_eV_per_atom": -0.404, "structure_is_from": "the Materials Project"}, {"formula": "RhAs2", "space_group": "P2_1/c", "share_of_atoms": 0.188, "formation_energy_eV_per_atom": -0.568, "structure_is_from": "the Materials Project"}, {"formula": "CrRhAs", "space_group": "P-62m", "share_of_atoms": 0.188, "formation_energy_eV_per_atom": -0.435, "structure_is_from": "the Materials Project"}], "energy_above_that_mixture_meV_per_atom": 44}, "structure": {"cell": {"a": 5.495, "b": 3.75, "c": 6.453, "beta": 90.07}, "sites": [["Cr", "1a", 0, 0, 0], ["Cr", "1d", 0.5, 0, 0], ["Cr", "1f", 0, 0.5, 0.5], ["Rh", "1h", 0.5, 0.5, 0.5], ["As", "2m", 0.2588, 0, 0.6647], ["As", "2n", 0.2534, 0.5, 0.1657]], "relaxed_in": "r²SCAN", "before_relaxation": {"source": "a calculated one from the Open Quantum Materials Database", "space_group": "Pm", "cell": {"a": 5.63, "b": 3.582, "c": 6.194, "beta": 90.55}, "sites": [["Cr", "1a", 0, 0, 0], ["Cr", "1a", 0.4991, 0, 0.9083], ["Cr", "1b", 0.0089, 0.5, 0.4127], ["Rh", "1b", 0.5065, 0.5, 0.5058], ["As", "1a", 0.3, 0, 0.2816], ["As", "1a", 0.801, 0, 0.6255], ["As", "1b", 0.2029, 0.5, 0.7948], ["As", "1b", 0.7095, 0.5, 0.1213]]}}, "notes_on_the_results": {"notes": ["The crystal's relaxation began in space group Pm with 8 atoms in the primitive cell, and ended within 0.03 Å of the higher symmetry of space group P2/m.", "Through its 6 As, Cr1 shares faces with 2 Cr, edges with 6 Cr, and corners with 4 Cr (Cr–As–Cr 131°) and 8 Rh. Through its 6 As, Cr2 shares faces with 2 Cr, edges with 2 Cr and 4 Rh, and corners with 12 Cr (Cr–As–Cr 130 to 131°). Through its 6 As, Cr3 shares faces with 2 Rh, edges with 6 Cr, and corners with 8 Cr (Cr–As–Cr 130°) and 4 Rh. Through its 6 As, Rh shares faces with 2 Cr, edges with 4 Cr and 2 Rh, and corners with 12 Cr.", "The formation energy is relative to antiferromagnetic bcc Cr, fcc Rh and black As (not its usual form)."]}, "run_times": {"relaxation_and_ground_state": ["The learned potential PET-OMat, first guess at the structure, which DFT may not use (8 atoms): 12 s on 4 vCPUs (AMD EPYC).", "r²SCAN single point (8 atoms, 80 k-points, spin-polarised): 16 s on 4 vCPUs (AMD EPYC).", "r²SCAN single point, 39 runs (spin-polarised): from 8 s (8 atoms, 324 k-points, light settings) to 41 s (16 atoms, 180 k-points, light settings) on 16 vCPUs (AMD EPYC), summing to 12 min.", "r²SCAN relaxation, 9 runs (spin-polarised): from 17 s (8 atoms, 280 k-points, 5 steps) to 87 s (16 atoms, 150 k-points, 8 steps) on 16 vCPUs (AMD EPYC), summing to 7.3 min.", "r²SCAN single point with band energies (8 atoms, 640 k-points, bands at 427 k-points, spin-polarised): 32 s on 16 vCPUs (AMD EPYC).", "Together these used 5.3 vCPU-hours."]}}